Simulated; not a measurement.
{"property": "capture of carriers at a defect's level", "host": "silicon", "formula": "Si", "space_group": "Fd-3m", "defect": "Te on a site of Si next to a vacancy of Si", "symbol": "Te_Si–v_Si", "level": "(+1/0)", "series": ["Capture at the levels of Te_Si–v_Si in silicon", "Capture at the (+1/0) level of Te_Si in silicon, alone and with a neighbouring defect", "Capture at the (+1/0) level of v_Si in silicon, alone and with a neighbouring defect"], "method": "Every value is calculated by DFT, and not measured, in our plane-wave PAW DFT code. Each is under its method's name: the screened hybrid HSE06; DD-r²SCAN, which is r²SCAN with a share of 1/ε∞ = 0.089 of unscreened exact exchange; the middle-range hybrid HISS; or plain r²SCAN, whose gap is too narrow. The cell has 216 sites, on r²SCAN's lattice, with a shifted 2×2×2 k-mesh and smooth cutoffs centred on 300 eV (HSE06, DD-r²SCAN, HISS and r²SCAN). Each charge's start came from a search of many sites, shapes and spins in r²SCAN and HSE06, on an earlier build. HSE06 relaxed those starts. To find two states that a downhill path joins, one charge's structure is then given the other charge and relaxed. Each method relaxed both states at those spins, and followed each along the line through the minima, with closed shells kept unpolarised. Lower electronic states were searched for at both minima's structures, and not at the other points. The points take a looser SCF tolerance than the default, which moved a test's energy by under 0.2 meV. Where the carrier leaves its orbital on the defect, the difference of the two curves is extended as a straight line. Levels have Kumagai and Oba's correction (Phys. Rev. B 89, 195205), and count from that method's own band edges. Cross-sections follow Alkauskas, Yan and Van de Walle (Phys. Rev. B 90, 075202), on each method's anharmonic curves. All take HSE06's electron–phonon coupling with the bands within 26 meV of the edge, uncorrected for the cell's charge, and a point charge's Sommerfeld factor at HSE06's harmonic mean mass. That analysis is by our own code. There is no spin–orbit coupling, dispersion term, vibrational entropy or narrowing of the gap by vibrations.", "lab_check": {"result": "This kind missed most of the marks that were set before it was compared with measurements. Only its levels passed. The figures are HSE06's, mostly for Si, Ge and GaN, and no gate oxide or silicon nitride was checked.", "levels": "Passed in HSE06 and DD-r²SCAN, and missed in the other two. 55 of 57 were found, and missed by 0.13 eV on average (10% of the gap), and by up to 0.67. DD-r²SCAN's missed by 0.13, HISS's by 0.18 and r²SCAN's by 0.28. Differences within a host missed by 0.14 eV, which is 90% of their mean size, though those over 0.2 eV had the right sign in 93% of pairs. The only three in oxides (Ga₂O₃ and ZnO) were all about 0.4 eV too shallow (34 to 71% of their depth). HSE06's gaps of GaN and AlN are 8% too narrow, and the other hybrids' 5 to 16% too wide. Oxides' gaps may be further off.", "relaxation_energies": "Missed. 20 were too large by 0.17 eV on average (53% of the measured mean), as an offset and not a factor, and the other hybrids' were larger still. In GaN about 0.07 eV of that comes from how the measured ones are defined. Changes within a host were good to 28%, and those over 0.1 eV had the right sign in 96% of pairs. Ten phonon energies were 37% too low, largely as they leave out the ions beyond the cell.", "light": "Missed. All 16 energies were too low, by 0.45 eV on average (17%; DD-r²SCAN's missed by 12% and HISS's by 11%) and by up to 1.3 in ZnO, though changes over 0.2 eV within a host all had the right sign. Ten widths in GaN were within 11% on average, but their order was unreliable.", "cross_sections": "Missed badly. 30 of 44 got a value. The 16 that release under three times their relaxation energy were off by a median factor of 10, and by up to 10⁵. The other 14 were off by a median factor of about 6,000, and by up to 10¹⁰ or more, nearly all too low, as were all 7 at attractive centres.", "barriers": "Missed. The cross-sections' own had a value for only 11, which missed by 0.02 eV on average, or as much as their size. Of the 16 classical barriers on the curves, 8 were under 0.1 eV, and the rest were 0.12 to 2.3 eV. So a high barrier or a small cross-section here doesn't show that the real capture is slow."}, "known_error": "A random sample, of 69 levels of 25 defects, was repeated in HSE06 in a cell about twice as large, at one k-point. In gaps over 2 eV the levels moved by 0.3% of the gap on average, the relaxation energies by 1.5% of their mean and the barriers by 5% of theirs. In narrower gaps those were 1.3%, 7% and 27%, the last mostly in a few cases. Cross-sections typically moved under twofold, but at worst by over 10⁵ (in Ge). By the later, fuller set of those repeats, about one in nine distances between the minima, and one in seven Huang–Rhys factors, moved by 10% or more. Searching 26 crossings in all coordinates changed their barriers by about 20% of their mean, and lowered 5 by over 0.1 eV. In a small cell, VASP's HSE06 repeated 172 sums of the two relaxation energies to 0.3% of their mean in the wider gaps, and to 0.5% in the narrower. In one more it ended in another electronic state, and was 55% higher. A barrier that rests on an extended curve is rough. Searching 61 defects again, with three times the random moves, found a lower state at 7 of their 183 stable charges (4%).", "definitions": "Q is the mass-weighted distance along the straight line from the higher charge's minimum (x = 0) to the lower's (x = 1). A charge's relaxation energy is its energy at the other's structure above its own minimum. Its phonon energy is from the cell's curvature along Q about that minimum, and its Huang–Rhys factor counts the phonons in its relaxation. A barrier on the curves is the least classical energy at which the two states meet, with the carrier at its band's edge. Tunnelling or a crossing off the line can make a real activation energy far lower, and a repulsive centre's field adds to it. Marcus's is (released − λ)²/4λ, for the mean relaxation energy λ, where the two are within twofold. A capture is inverted if it releases more than the final charge's relaxation energy. Light's energies are vertical ones, between the level and that band's edge. They're given where they lie in the gap and both charges keep the carrier on the defect, and don't show that it glows. A width is at half height, for a Gaussian. It takes one vibration along the line for all those in the cell, and so is narrower than they would give wherever soft and stiff ones both take part. A cross-section is for direct capture by many phonons alone, into one final structure, and is the coefficient over √(3kT/m), with the density-of-states mass. It leaves out capture through excited or hydrogen-like states, other vibrations, Auger capture and light, so a real one can be far larger. The carrier is taken to be in its band, though many oxides trap holes by themselves. A host's atom between the sites, with an empty site beside it, has sometimes just swung aside by about 1 Å, with its bonds whole. A small v is a vacancy.", "notes_with_values_in_HSE06_unless_they_name_another_method": ["Some of these results are doubtful; see the notes after them."], "band_gap_eV": {"HSE06": 1.14, "DD-r²SCAN": 1.15, "HISS": 1.42, "r²SCAN": 0.77}, "level_above_valence_band_eV": {"HSE06": 0.51, "DD-r²SCAN": 0.46, "HISS": 0.68, "r²SCAN": 0.27}, "distance_between_the_minima_u½Å": {"HSE06": 3.7, "DD-r²SCAN": 3.4, "HISS": 3.8, "r²SCAN": 3.13}, "longest_move_of_an_atom_Å": {"HSE06": 0.29, "DD-r²SCAN": 0.26, "HISS": 0.31, "r²SCAN": 0.23}, "states": [{"charge": 1, "net_spin_μB": 1, "structure_in_HSE06": "One Te lies on a 4-fold site of Si, with 3 Si at 2.58 to 2.60 Å. A 4-fold site of Si is empty, 2.19 Å from the Te.", "relaxation_energy_eV": {"HSE06": 0.2, "DD-r²SCAN": 0.15, "HISS": 0.13, "r²SCAN": 0.14}, "phonon_energy_meV": {"HSE06": 13, "DD-r²SCAN": 13, "HISS": 14, "r²SCAN": 12}, "Huang_Rhys_factor": {"HSE06": 15.0, "DD-r²SCAN": 12.0, "HISS": 9.3, "r²SCAN": 11.0}}, {"charge": 0, "net_spin_μB": 2, "structure_in_HSE06": "One Te lies on a 4-fold site of Si, with 3 Si at 2.60 Å. A 4-fold site of Si is empty, 2.11 Å from the Te.", "relaxation_energy_eV": {"HSE06": 0.26, "DD-r²SCAN": 0.22, "HISS": 0.29, "r²SCAN": 0.18}, "phonon_energy_meV": {"HSE06": 14, "DD-r²SCAN": 14, "HISS": 14, "r²SCAN": 14}, "Huang_Rhys_factor": {"HSE06": 19.0, "DD-r²SCAN": 16.0, "HISS": 21.0, "r²SCAN": 14.0}}], "electron_capture": {"reaction": "Te_Si–v_Si(+1) + e⁻ → Te_Si–v_Si(0)", "centre": "attractive", "energy_released_eV": {"HSE06": 0.63, "DD-r²SCAN": 0.69, "HISS": 0.74, "r²SCAN": 0.5}, "barrier_rests_on_an_extended_curve_in": "HSE06, DD-r²SCAN, HISS and r²SCAN", "barrier_on_the_curves_eV": {"HSE06": 0.22, "DD-r²SCAN": 0.42, "HISS": 0.31, "r²SCAN": 0.16}, "Marcus's_barrier_eV": {"HSE06": 0.17, "DD-r²SCAN": 0.34, "r²SCAN": 0.18}, "emitted_light_eV": {"HSE06": 0.37, "DD-r²SCAN": 0.47, "HISS": 0.45, "r²SCAN": 0.31}, "its_width_at_0_K_eV": {"HSE06": 0.13, "DD-r²SCAN": 0.12, "HISS": 0.14, "r²SCAN": 0.11}, "absorbed_light_that_frees_the_carrier_eV": {"HSE06": 0.83, "DD-r²SCAN": 0.85, "HISS": 0.87, "r²SCAN": 0.64}, "doubts_on_the_cross_section": "An attractive centre often captures much faster through its hydrogen-like states.", "direct_multiphonon_cross_section_at_300_K_cm²": {"HSE06": 5e-17, "DD-r²SCAN": 4.3e-19, "HISS": 6.3e-18, "r²SCAN": 2.4e-16}, "its_range_among_the_hybrids_in_decades": 2.1, "in_HSE06": {"coupling_eV_per_u½Å": 0.014, "coupling_taken_at": "Te_Si–v_Si(+1)", "Sommerfeld_factor_at_300_K": 7.4, "coefficient_at_300_K_cm³_per_s": 1e-09, "cross_section_cm²": {"150 K": 2.3e-18, "450 K": 2.2e-16}, "its_activation_energy_near_300_K_eV": 0.11}}, "hole_capture": {"reaction": "Te_Si–v_Si(0) + h⁺ → Te_Si–v_Si(+1)", "centre": "neutral", "energy_released_eV": {"HSE06": 0.51, "DD-r²SCAN": 0.46, "HISS": 0.68, "r²SCAN": 0.27}, "barrier_rests_on_an_extended_curve_in": "HSE06, DD-r²SCAN and r²SCAN", "barrier_on_the_curves_eV": {"HSE06": 0.11, "DD-r²SCAN": 0.11, "HISS": "not found, as the level stops moving", "r²SCAN": 0.04}, "Marcus's_barrier_eV": {"HSE06": 0.08, "DD-r²SCAN": 0.1, "r²SCAN": 0.02}, "emitted_light_eV": {"HSE06": 0.31, "DD-r²SCAN": 0.3, "HISS": 0.55, "r²SCAN": 0.14}, "absorbed_light_that_frees_the_carrier_eV": {"HSE06": 0.77, "DD-r²SCAN": 0.68, "HISS": 0.97, "r²SCAN": 0.46}, "direct_multiphonon_cross_section_at_300_K_cm²": {"HSE06": 9.6e-16, "DD-r²SCAN": 9.7e-16, "r²SCAN": 1.1e-14}, "its_range_among_the_hybrids_in_decades": 0.0, "in_HSE06": {"coupling_eV_per_u½Å": 0.013, "coupling_taken_at": "Te_Si–v_Si(+1)", "Sommerfeld_factor_at_300_K": 1.0, "coefficient_at_300_K_cm³_per_s": 1.5e-08, "cross_section_cm²": {"150 K": 1.2e-16, "450 K": 2.3e-15}, "its_activation_energy_near_300_K_eV": 0.07}}, "agreement_between_methods": {"the_level_lies": {"in the gap's lower half": "HSE06, DD-r²SCAN, HISS and r²SCAN"}, "the_lower_barrier_on_the_curves_is": {"the hole's": "HSE06, DD-r²SCAN and r²SCAN"}, "the_electron's_capture_is": {"inverted": "HSE06, DD-r²SCAN, HISS and r²SCAN"}, "the_hole's_capture_is": {"inverted": "HSE06, DD-r²SCAN, HISS and r²SCAN"}, "range_of_λ_among_the_hybrids_as_percent_of_its_mean": 20}, "atoms_in_HSE06": {"orbital_that_takes_the_carrier": "By Löwdin's projections at x = 0.5 and one k-point, which can make like atoms differ, it has 29% on Si1 (mostly p) and 23% on Si2 (mostly p), and 10% on the half of the atoms that is furthest from the defect.", "bonds_and_near_distances_that_change_most_Å_from_+1_to_0": ["Si1–Si2 2.974 → 3.496", "Si3–Te1 3.761 → 3.538", "Si2–Si3 3.704 → 3.502", "Si1–Si3 3.70 → 3.51", "Si7–Si1 2.493 → 2.375", "Si2–Si8 2.493 → 2.375", "Si10–Si8 2.435 → 2.373", "Si9–Si7 2.435 → 2.373", "Si9–Si12 2.400 → 2.365", "Si10–Si11 2.400 → 2.365"], "shortest_distances_between_a_vacancy's_neighbours_Å": ["Si–Si 2.97 → 3.50 (3.85 in the perfect crystal)", "Si–Te 3.57 → 3.53 (3.85 in the perfect crystal)", "Si–Te 3.57 → 3.53 (3.85 in the perfect crystal)", "Si–Si 3.70 → 3.50 (3.85 in the perfect crystal)", "Si–Si 3.70 → 3.51 (3.85 in the perfect crystal)", "Si–Te 3.76 → 3.54 (3.85 in the perfect crystal)"], "columns": "atom | place at x = 0, in Å from the defect's middle | move to x = 1, in Å | moments at x = 0 and 1, in μB", "nearest_atoms": ["Te1 | -0.63 -0.63 0.64 | 0.04 0.04 -0.07 | 0.03 0.06", "Si1 | 1.71 -0.39 -2.04 | 0.20 -0.17 0.12 | 0.03 0.33", "Si2 | -0.39 1.71 -2.04 | -0.17 0.20 0.12 | 0.03 0.33", "Si3 | 2.03 2.03 0.74 | -0.12 -0.12 -0.18 | 0.46 0.33", "Si4 | -2.21 0.69 2.21 | 0.02 0.00 -0.04 | 0.00 0.01", "Si5 | 0.69 -2.21 2.21 | 0.00 0.02 -0.04 | 0.00 0.01", "Si6 | -2.20 -2.20 -0.70 | 0.01 0.01 0.00 | 0.01 0.01", "Si7 | 3.16 -1.89 -0.68 | 0.14 -0.14 0.00 | 0.00 0.05", "Si8 | -1.89 3.16 -0.68 | -0.14 0.14 0.00 | 0.00 0.05", "Si9 | 4.60 -3.35 -1.99 | 0.08 -0.08 -0.01 | 0.00 0.03", "Si10 | -3.35 4.60 -1.99 | -0.08 0.08 -0.01 | 0.00 0.03", "Si11 | -4.76 6.01 -0.66 | -0.05 0.05 0.01 | 0.00 0.01", "Si12 | 6.01 -4.76 -0.66 | 0.05 -0.05 0.01 | 0.00 0.01"]}, "curves_in_HSE06": {"columns": "x | Q in u½Å | the cell's energy in eV above its own minimum, of Te_Si–v_Si(+1) | of Te_Si–v_Si(0). Brackets mark a point that the curve leaves out, as one charge's electrons are changing their state there or before it, and a dash one that wasn't obtained.", "points": ["-1.83 | -6.78 | 2.705 | –", "-1.52 | -5.63 | 1.490 | –", "-1.15 | -4.27 | 0.681 | (1.298)", "-0.73 | -2.69 | 0.215 | (0.819)", "0.00 | 0.00 | 0.000 | 0.258", "0.25 | 0.92 | 0.017 | 0.147", "0.50 | 1.85 | 0.065 | 0.068", "0.75 | 2.77 | 0.137 | 0.018", "1.00 | 3.70 | (0.203) | 0.000", "1.72 | 6.35 | (0.306) | 0.187", "2.25 | 8.31 | – | 0.634", "2.79 | 10.30 | – | 1.422", "3.33 | 12.33 | – | 2.621"]}, "host_crystal": {"primitive_cell_Å": ["0.0000 2.7221 -2.7221", "-2.7221 -2.7221 0.0000", "0.0000 2.7221 2.7221"], "supercell_matrix": [[-3, -6, -3], [-3, 0, 3], [-3, 0, -3]], "nearest_image_Å": 16.3, "means_over_directions_in_HSE06": {"optical_permittivity": 11.22, "static_permittivity": 11.2}, "masses_of_one_band_and_valley_in_HSE06": {"electron": {"density_of_states": 0.32, "harmonic_mean": 0.26}, "hole": {"density_of_states": 0.57, "harmonic_mean": 0.22}}}, "notes_on_the_results": {"notes_with_values_in_HSE06_unless_they_name_another_method": ["Te_Si–v_Si(0) has parallel spins that are shared among several atoms, which a hybrid's single determinant may favour too much.", "In the search for starts Te_Si–v_Si(0) had another spin within 0.1 eV, so its spin is undecided.", "In HSE06, DD-r²SCAN, HISS and r²SCAN the carrier changes its orbital on the defect between the minima. The curves keep to one orbital, so barriers beyond that change are less sure.", "In HISS the level stops moving along the line before it reaches the valence band. An excited state, which an extended curve may follow, or other motions could still take it there, so this doesn't show that holes are captured slowly."]}, "run_times": ["HSE06 relaxation and search for lower electronic states in our DFT code, 3 runs (215 atoms): 32 to 41 s each on one H200.", "HSE06 in our DFT code: both charges' relaxations, the points of both curves, and the searches for lower electronic states (215 atoms): 308 s on one H200.", "HSE06 relaxation of the perfect supercell, and band edges in the primitive cell, in our DFT code (216 atoms): 23 s on one H200.", "HSE06 electron–phonon couplings with the band edges in our DFT code (215 atoms): 290 s on one H100.", "DD-r²SCAN in our DFT code: both charges' relaxations, the points of both curves, and the searches for lower electronic states (215 atoms): 386 s on one H200.", "DD-r²SCAN relaxation of the perfect supercell, and band edges in the primitive cell, in our DFT code (216 atoms): 19 s on one H200.", "HISS in our DFT code: both charges' relaxations, the points of both curves, and the searches for lower electronic states (215 atoms): 342 s on one H200.", "HISS relaxation of the perfect supercell, and band edges in the primitive cell, in our DFT code (216 atoms): 29 s on one H100.", "r²SCAN in our DFT code: both charges' relaxations, the points of both curves, and the searches for lower electronic states (215 atoms): 2,042 s on 32 vCPUs (AMD EPYC).", "r²SCAN relaxation of the perfect supercell, and band edges in the primitive cell, in our DFT code (216 atoms): 36 s on 32 vCPUs (AMD EPYC)."]}